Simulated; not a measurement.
{"material": "amorphous Si₆₅Al₂₇La₈ oxynitride with 53% N", "family": "silicate glasses and oxynitrides", "design": {"base": "Si", "second": "Al", "second_percent": 27, "third": "La", "third_percent": 8, "fourth": null, "fourth_percent": 0, "nitrogen": 53}, "nominal_atomic_percent": {"Al": 11.05, "La": 3.28, "N": 31.3, "O": 27.76, "Si": 26.61}, "method": "One cell of this glass, which learned potentials quenched from the melt and DFT then relaxed. One cell's values scatter about the glass's. Springs kept the hot anions from pairing. So fast a quench leaves more disorder than a real glass has, and the composition may really crystallise or unmix. VASP then calculated the cells in r²SCAN+rVV10 at one k-point, without spin. A cell counts as relaxed if no force is over 0.15 eV/Å. A learned potential proposes how the ions follow a strain or a field, and directions in which it slides are pinned. That can leave one cell's modulus a fifth too high. The moduli are Voigt's averages, an upper bound. Neighbours are counted within 1.32 times the cation's usual distance to its three nearest anions, and their means are over the cations. The mean bond length averages each kind of bond's median. The formation energy is from the elements' crystals and molecules, whose runs had their own cutoff and k-meshes, with no correction. ε∞ and the Born charges are plain r²SCAN's. The spectrum is VASP's r²SCAN+U, with a U of 3 eV on La's 4f shell, in Dudarev's form. It is of independent electrons on a 2×2×2 mesh, with the empty bands raised by HSE06's shift from r²SCAN+U's levels. Tauc's line is fitted where α is 30,000 to 200,000 per cm, and no gap is given where it ends well below the cells' lowest transitions. The index is at 633 nm, from ε∞ in a finite field, with that spectrum's dispersion.", "check_against_measurements": {"summary": "Against measurements on dense films and bulk glasses of oxides and oxynitrides, this method's mean error, and its root-mean-square error in a change, were: density 1% low and 5% (45 cases); Young's modulus 18% low and 21% (29 cases); index 1% high and 3% (34 cases); dielectric constant κ 3% low and 37% (76 cases); Tauc gap 13% low and 23% (31 cases, and 1 with no value). Over amorphous materials of all sorts, they were 1% high and 2% for 50 bond lengths, and 1% high and 13% for 53 coordination numbers. No formation energy or thermal conductivity was compared. Those cases had no U on La, so the Tauc gap and the index with it haven't been compared with measurements.", "properties": {"density": {"bar": "met", "least_change_taken_as_resolved": "12%"}, "Young's modulus": {"bar": "missed, with an error in a change of 21% (23% among films), against a bar of 11% and 64% for predicting no change", "least_change_taken_as_resolved": "26%"}, "refractive index": {"bar": "missed, with an error in a change of 4.1% among films, against a bar of 3.5% and 19% for predicting no change", "least_change_taken_as_resolved": "7%"}, "dielectric constant κ": {"bar": "missed, with an error in a change of 37% (45% among films), against a bar of 15% and 90% for predicting no change", "least_change_taken_as_resolved": "45%"}, "Tauc gap": {"bar": "missed, with an error in a change of 23%, against a bar of 9% and 39% for predicting no change", "least_change_taken_as_resolved": "26%"}, "mean bond length": {"bar": "missed, with an error in a change of 2.7% among films, against a bar of 2% and 22% for predicting no change", "least_change_taken_as_resolved": "4%"}, "mean coordination number": {"bar": "missed, with an error in a change of 13% (15% among films), against a bar of 10% and 69% for predicting no change", "least_change_taken_as_resolved": "17%"}}}, "atoms_in_the_cell": {"Al": 11, "La": 3, "N": 32, "O": 27, "Si": 27}, "density_g_per_cm3": 3.174, "youngs_modulus_gpa": 160.581, "mean_coordination": 4.293, "mean_bond_length_angstrom": 1.864, "formation_energy_ev_per_atom": -2.014, "static_dielectric_constant": 8.745, "refractive_index": 1.849, "tauc_gap_ev": 5.017, "bulk_modulus_gpa": 109.272, "shear_modulus_gpa": 63.973, "electronic_dielectric_constant": 3.337, "hse06_gap_between_levels_at_gamma_ev": 4.448, "failures": [], "structure_from_the_learned_potential": {"cubic_cell_side_angstrom": 10.726, "positions_angstrom": {"Al": [[5.751, 0.054, 7.734], [9.963, 8.308, 5.416], [9.226, 5.203, 4.488], [2.876, 0.165, 8.259], [5.689, 2.552, 0.613], [4.842, 10.278, 10.693], [2.429, 4.473, 6.825], [3.426, 7.444, 1.859], [6.569, 7.151, 3.241], [1.813, 9.074, 10.61], [4.949, 0.565, 2.936]], "La": [[0.421, 1.319, 10.599], [1.116, 5.487, 9.441], [7.903, 2.047, 5.693]], "N": [[3.633, 8.694, 0.323], [4.745, 7.445, 3.051], [5.41, 3.872, 4.35], [2.846, 3.248, 0.049], [6.994, 1.345, 7.99], [7.275, 7.015, 7.449], [3.332, 3.601, 2.409], [1.735, 9.989, 3.894], [7.422, 7.545, 1.712], [4.336, 7.304, 8.371], [1.724, 7.379, 2.6], [9.377, 5.095, 8.091], [6.39, 8.026, 4.893], [3.748, 6.078, 0.453], [7.738, 5.419, 3.088], [0.463, 9.359, 1.206], [6.108, 7.637, 10.023], [9.241, 6.64, 5.632], [0.132, 4.94, 3.486], [10.073, 3.752, 5.536], [10.026, 6.642, 1.437], [7.486, 4.671, 5.922], [4.509, 10.628, 8.973], [1.824, 1.17, 1.803], [3.456, 8.124, 5.63], [9.035, 0.664, 9.829], [7.681, 3.348, 9.167], [3.615, 1.538, 4.057], [6.691, 10.014, 0.362], [4.527, 1.167, 1.204], [2.45, 3.931, 5.094], [2.777, 10.654, 6.384]], "O": [[5.506, 3.487, 7.127], [4.657, 5.747, 6.199], [2.183, 6.207, 7.104], [8.62, 9.258, 6.125], [8.893, 0.513, 1.716], [0.715, 7.714, 10.047], [6.619, 0.593, 3.212], [0.984, 3.856, 7.65], [0.865, 2.09, 4.072], [0.768, 8.707, 6.175], [8.841, 8.427, 10.454], [9.563, 2.252, 7.657], [8.997, 0.818, 4.304], [8.146, 5.374, 0.116], [1.661, 10.343, 9.432], [1.468, 5.136, 1.168], [5.902, 3.92, 1.643], [7.809, 2.786, 3.215], [5.099, 2.825, 9.577], [5.376, 0.778, 6.134], [10.207, 8.515, 3.694], [10.208, 3.765, 10.165], [7.206, 1.88, 0.555], [3.325, 4.379, 8.381], [2.627, 1.886, 8.504], [4.516, 9.998, 4.179], [6.277, 9.124, 7.406]], "Si": [[3.039, 4.665, 1.079], [2.089, 9.309, 5.546], [4.386, 7.327, 10.156], [10.174, 3.754, 7.208], [8.368, 6.156, 1.562], [6.033, 7.696, 8.344], [3.444, 3.03, 9.215], [3.092, 2.159, 1.408], [0.666, 6.041, 2.326], [8.132, 1.116, 3.011], [0.761, 3.687, 4.494], [3.621, 6.908, 6.841], [6.285, 2.86, 8.395], [4.744, 8.307, 4.489], [7.265, 8.42, 0.304], [5.802, 4.599, 5.904], [1.836, 0.94, 3.475], [3.715, 3.37, 4.061], [0.811, 8.863, 2.861], [8.429, 1.786, 8.79], [8.821, 4.466, 9.678], [10.257, 8.081, 0.473], [8.358, 5.866, 6.845], [6.689, 4.005, 3.041], [4.015, 0.444, 5.376], [7.337, 8.321, 6.251], [7.917, 0.465, 0.366]]}}, "structure_relaxed_by_dft": {"cubic_cell_side_angstrom": 10.716, "positions_angstrom": {"Al": [[5.733, 0.042, 7.718], [9.949, 8.302, 5.42], [9.23, 5.196, 4.482], [2.882, 0.215, 8.248], [5.69, 2.554, 0.623], [4.836, 10.256, 10.687], [2.448, 4.441, 6.843], [3.409, 7.424, 1.848], [6.567, 7.131, 3.238], [1.806, 9.144, 10.608], [4.963, 0.551, 2.939]], "La": [[0.335, 1.387, 10.694], [1.082, 5.556, 9.38], [7.876, 2.032, 5.698]], "N": [[3.612, 8.686, 0.324], [4.743, 7.432, 3.032], [5.41, 3.857, 4.347], [2.826, 3.188, 0.028], [6.983, 1.325, 7.987], [7.267, 7.004, 7.454], [3.328, 3.587, 2.39], [1.734, 9.962, 3.896], [7.416, 7.531, 1.711], [4.316, 7.294, 8.351], [1.714, 7.351, 2.592], [9.377, 5.084, 8.087], [6.378, 7.993, 4.886], [3.731, 6.057, 0.442], [7.743, 5.418, 3.096], [0.454, 9.354, 1.222], [6.087, 7.632, 10.01], [9.223, 6.636, 5.637], [0.132, 4.914, 3.464], [10.069, 3.758, 5.536], [10.023, 6.634, 1.406], [7.47, 4.655, 5.941], [4.502, 10.607, 8.972], [1.821, 1.151, 1.816], [3.446, 8.1, 5.613], [9.019, 0.64, 9.82], [7.681, 3.338, 9.14], [3.608, 1.533, 4.051], [6.679, 9.997, 0.389], [4.533, 1.156, 1.212], [2.452, 3.931, 5.093], [2.773, 10.626, 6.377]], "O": [[5.476, 3.475, 7.134], [4.633, 5.718, 6.198], [2.154, 6.187, 7.075], [8.608, 9.25, 6.127], [8.904, 0.538, 1.709], [0.722, 7.775, 10.009], [6.632, 0.599, 3.233], [0.992, 3.835, 7.664], [0.871, 2.075, 4.09], [0.767, 8.681, 6.185], [8.825, 8.42, 10.438], [9.562, 2.24, 7.654], [9.016, 0.832, 4.314], [8.127, 5.365, 0.111], [1.678, 10.474, 9.479], [1.447, 5.107, 1.13], [5.914, 3.917, 1.65], [7.83, 2.792, 3.211], [5.111, 2.865, 9.593], [5.373, 0.782, 6.121], [10.193, 8.5, 3.699], [10.189, 3.75, 10.169], [7.204, 1.88, 0.546], [3.304, 4.466, 8.442], [2.806, 1.964, 8.272], [4.513, 9.98, 4.172], [6.255, 9.104, 7.379]], "Si": [[3.02, 4.632, 1.049], [2.085, 9.287, 5.542], [4.364, 7.315, 10.14], [10.174, 3.74, 7.208], [8.364, 6.146, 1.554], [6.015, 7.691, 8.33], [3.464, 3.062, 9.185], [3.091, 2.129, 1.409], [0.662, 6.016, 2.3], [8.147, 1.124, 3.019], [0.763, 3.678, 4.497], [3.597, 6.891, 6.824], [6.28, 2.848, 8.39], [4.736, 8.287, 4.476], [7.25, 8.406, 0.307], [5.789, 4.581, 5.906], [1.836, 0.922, 3.484], [3.704, 3.369, 4.049], [0.807, 8.84, 2.863], [8.424, 1.765, 8.779], [8.808, 4.456, 9.664], [10.248, 8.09, 0.465], [8.349, 5.853, 6.847], [6.695, 4.006, 3.052], [4.005, 0.441, 5.374], [7.335, 8.294, 6.236], [7.904, 0.457, 0.365]]}}, "run_times": ["melt and quench on the learned potential PET-MAD-S 1.6 (with VASP's single points, to correct its pressure), 6 runs (98 to 100 atoms): 7,357 to 8,434 s each on 4 vCPUs (AMD EPYC).", "r²SCAN+rVV10 relaxation in VASP, 6 runs (98 to 100 atoms): 207 to 536 s each on 16 vCPUs (AMD EPYC, Intel Xeon).", "r²SCAN response to a field in VASP, 4 runs (98 to 100 atoms): 1,042 to 1,936 s each on 16 vCPUs (AMD EPYC).", "r²SCAN+rVV10 force constants in VASP, 4 runs (98 to 100 atoms): 473 to 791 s each on 16 vCPUs (AMD EPYC, Intel Xeon).", "r²SCAN+rVV10 elastic constants in VASP, 6 runs (98 to 100 atoms): 585 to 1,247 s each on 16 vCPUs (AMD EPYC, Intel Xeon).", "HSE06 levels in VASP, 4 runs (98 to 100 atoms): 159 to 227 s each on 16 vCPUs (AMD EPYC).", "r²SCAN+U levels in VASP, 4 runs (98 to 100 atoms): 119 to 186 s each on 4 vCPUs (AMD EPYC, Intel Xeon).", "r²SCAN+U optical spectrum in VASP, 4 runs (98 to 100 atoms): 525 to 655 s each on 16 vCPUs (AMD EPYC, Intel Xeon)."]}